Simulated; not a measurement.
{"series": "Core levels after adsorption of chlorinating gases on bare Mo(110)", "what_changes": "the gas", "about": "These values are gathered from the members' own records, and the series may have further members that aren't given here. A pair of members is compared in the methods that have both. The methods disagree on it if two put it in opposite orders, each by more than any stated margin, and it's otherwise too close to tell if one is within that margin. Signs are counted likewise. A percentage is null where the mean size is within the margin. Agreement between methods doesn't show that they're right.", "quantities": [{"quantity": "Cl 2p3/2 binding energy from the Fermi level, in eV", "methods_and_checks": ["Plane-wave PAW DFT in VASP 6.6.1, as the difference of total energies with and without a core hole, corrected on a surface for the hole's periodic images. Each functional takes the same structure, which r²SCAN+rVV10 in our DFT code relaxed, mostly from a learned potential's proposal. Each element's binding energies are tied to one measured line, so the functionals' agreement on their size shows little, and it's their changes between members that test them. The runs have a frozen core, and on our test molecules r²SCAN's 2p shifts of Al, Si, P and S were on average 6 to 7% larger than all-electron PySCF's, by up to 0.6 eV, and some metals' were off by as large a share or more. A small shift whose initial- and final-state parts nearly cancel can be off by a larger one. A member with unlike atoms of an element gives the sort that its note names. Unless the quantity names an element, that atom can be of another element from one member to the next, as the one that binds comes first. Outside metals each face has its own zero, its vacuum level, so a change of binding energy between faces includes that of their potentials, and spectra wouldn't show it as it stands. Members can differ in their site and coverage, and their own records have the known errors."], "members": [{"member": "HCl", "note": "2p3/2 of Cl in HCl, bonded to H, and to Mo of the surface", "r²SCAN": 200.76, "RPBE": 200.7, "PBEsol": 200.66}, {"member": "BCl3", "note": "2p3/2 of Cl in BCl3, bonded to B, and to Mo of the surface; its sort is unchecked against measurements", "r²SCAN": 199.74, "RPBE": 199.74, "PBEsol": 199.74}], "agreement": {"margin": 0.1, "all methods": {"on_each_member's_sign": {"agree": 2, "disagree": 0}, "on_each_pair's_order": {"agree": 1, "disagree": 0}}, "RPBE against r²SCAN": {"on_each_member's_sign": {"agree": 2, "disagree": 0}, "on_each_pair's_order": {"agree": 1, "disagree": 0}, "mean_difference": -0.03, "mean_absolute_difference_as_percent_of_the_mean_size": 0.0, "mean_absolute_difference_in_changes_between_members_as_percent_of_their_mean_size": 5.9}, "PBEsol against r²SCAN": {"on_each_member's_sign": {"agree": 2, "disagree": 0}, "on_each_pair's_order": {"agree": 1, "disagree": 0}, "mean_difference": -0.05, "mean_absolute_difference_as_percent_of_the_mean_size": 0.0, "mean_absolute_difference_in_changes_between_members_as_percent_of_their_mean_size": 9.8}}}, {"quantity": "shift of the named atom's line from the free molecule's, in eV", "methods_and_checks": ["Plane-wave PAW DFT in VASP 6.6.1, as the difference of total energies with and without a core hole, corrected on a surface for the hole's periodic images. Each functional takes the same structure, which r²SCAN+rVV10 in our DFT code relaxed, mostly from a learned potential's proposal. Each element's binding energies are tied to one measured line, so the functionals' agreement on their size shows little, and it's their changes between members that test them. The runs have a frozen core, and on our test molecules r²SCAN's 2p shifts of Al, Si, P and S were on average 6 to 7% larger than all-electron PySCF's, by up to 0.6 eV, and some metals' were off by as large a share or more. A small shift whose initial- and final-state parts nearly cancel can be off by a larger one. A member with unlike atoms of an element gives the sort that its note names. Unless the quantity names an element, that atom can be of another element from one member to the next, as the one that binds comes first. Outside metals each face has its own zero, its vacuum level, so a change of binding energy between faces includes that of their potentials, and spectra wouldn't show it as it stands. Members can differ in their site and coverage, and their own records have the known errors."], "members": [{"member": "HCl", "note": "2p3/2 of Cl in HCl, bonded to H, and to Mo of the surface; counted from free HCl's Cl bonded to H", "r²SCAN": -2.0, "RPBE": -2.25, "PBEsol": -1.99}, {"member": "BCl3", "note": "1s of B in BCl3, bonded to 3 Cl, and to 3 Mo of the surface; counted from free BCl3's B bonded to 3 Cl; its sort is unchecked against measurements", "r²SCAN": -3.65, "RPBE": -3.56, "PBEsol": -3.32}], "agreement": {"margin": 0.1, "all methods": {"on_each_member's_sign": {"agree": 2, "disagree": 0}, "on_each_pair's_order": {"agree": 1, "disagree": 0}}, "RPBE against r²SCAN": {"on_each_member's_sign": {"agree": 2, "disagree": 0}, "on_each_pair's_order": {"agree": 1, "disagree": 0}, "mean_difference": -0.08, "mean_absolute_difference_as_percent_of_the_mean_size": 6.0, "mean_absolute_difference_in_changes_between_members_as_percent_of_their_mean_size": 20.6}, "PBEsol against r²SCAN": {"on_each_member's_sign": {"agree": 2, "disagree": 0}, "on_each_pair's_order": {"agree": 1, "disagree": 0}, "mean_difference": 0.17, "mean_absolute_difference_as_percent_of_the_mean_size": 6.0, "mean_absolute_difference_in_changes_between_members_as_percent_of_their_mean_size": 19.4}}}, {"quantity": "shift from the substrate's own line, of a surface atom that the species has changed, in eV", "methods_and_checks": ["Plane-wave PAW DFT in VASP 6.6.1, as the difference of total energies with and without a core hole, corrected on a surface for the hole's periodic images. Each functional takes the same structure, which r²SCAN+rVV10 in our DFT code relaxed, mostly from a learned potential's proposal. Each element's binding energies are tied to one measured line, so the functionals' agreement on their size shows little, and it's their changes between members that test them. The runs have a frozen core, and on our test molecules r²SCAN's 2p shifts of Al, Si, P and S were on average 6 to 7% larger than all-electron PySCF's, by up to 0.6 eV, and some metals' were off by as large a share or more. A small shift whose initial- and final-state parts nearly cancel can be off by a larger one. A member with unlike atoms of an element gives the sort that its note names. Unless the quantity names an element, that atom can be of another element from one member to the next, as the one that binds comes first. Outside metals each face has its own zero, its vacuum level, so a change of binding energy between faces includes that of their potentials, and spectra wouldn't show it as it stands. Members can differ in their site and coverage, and their own records have the known errors."], "members": [{"member": "HCl", "note": "3d5/2 of surface Mo bonded to 10 Mo, and to Cl of the species", "r²SCAN": -0.12, "RPBE": -0.15, "PBEsol": -0.14}, {"member": "BCl3", "note": "3d5/2 of surface Mo bonded to 10 Mo, and to Cl and B of the species; its sort is unchecked against measurements", "r²SCAN": -0.03, "RPBE": -0.05, "PBEsol": -0.04}], "agreement": {"margin": 0.1, "all methods": {"on_each_member's_sign": {"agree": 1, "disagree": 0, "too_close_to_tell": 1}, "on_each_pair's_order": {"agree": 0, "disagree": 0, "too_close_to_tell": 1}}, "RPBE against r²SCAN": {"on_each_member's_sign": {"agree": 1, "disagree": 0, "too_close_to_tell": 1}, "on_each_pair's_order": {"agree": 0, "disagree": 0, "too_close_to_tell": 1}, "mean_difference": -0.025, "mean_absolute_difference_as_percent_of_the_mean_size": null, "mean_absolute_difference_in_changes_between_members_as_percent_of_their_mean_size": null}, "PBEsol against r²SCAN": {"on_each_member's_sign": {"agree": 1, "disagree": 0, "too_close_to_tell": 1}, "on_each_pair's_order": {"agree": 0, "disagree": 0, "too_close_to_tell": 1}, "mean_difference": -0.015, "mean_absolute_difference_as_percent_of_the_mean_size": null, "mean_absolute_difference_in_changes_between_members_as_percent_of_their_mean_size": null}}}]}